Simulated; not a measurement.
{"formula": "CrGeSbO6", "space_group": "P4_2nm", "property": "surface energy and band edges", "of": {"face": "(1 1 0)", "termination": "3 O, with Cr2Ge2Sb2O6 at 1.25 Å beneath it as cut"}, "method": {"name": "r²SCAN+U (U = 1 eV on Cr) on a slab, with HSE06 for the band edges that are marked so", "program": "dft", "known_error": "Magnets with a gap are untested, and on ten faces of other crystals ionisation energies were on average 0.8 eV too low in r²SCAN and 0.4 eV off in HSE06, and up to 1.7 and 1.1 too low. No slab in those tests had a U."}, "notes": ["The slab was started in the crystal's magnetic order, and no other was tried at the face.", "The band edges are the crystal's own, and leave out the face's states in the gap.", "The moments are sizes, for each element's outermost atoms, however deep those lie. Each is within a sphere whose radius is about 0.4 of its atom's shortest bond, so a change in that bond at the face changes the value by that alone.", "The cut breaks 3.5 Cr–O (1.98 Å), 3.5 Ge–O (1.91 Å) and 3.5 Sb–O (1.99 Å) bonds per nm², for the two new faces together.", "With a U, the d or f electrons at a face may have several states, and no other was sought.", "The slab is bare and stoichiometric. A learned potential (PET-OMat) chose its cut and starting positions, from which r²SCAN+U relaxed it, with its middle held. A reconstruction may have been missed.", "The values leave out spin–orbit coupling.", "The remaining notes are on the crystal's structure and ground state.", "In our tests on oxides, the gap in r²SCAN with a U missed measured ones by 0.5 eV on average, and was about as often too wide as too narrow.", "r²SCAN+U can choose the wrong magnetic order, or give one to a crystal that really has none."], "caution": "Some of these results are doubtful; see the notes after them.", "values": {"surface_energy_J_per_m2": 1.4, "ionisation_energy_eV": 7.74, "electron_affinity_eV": 5.27, "ionisation_energy_hse06_eV": 8.8, "electron_affinity_hse06_eV": 5.05, "gap_at_face_eV": 0.72, "filled_surface_states_above_valence_top_eV": 1.0, "empty_surface_states_below_conduction_bottom_eV": 0.74, "tensile_surface_stress_averaged_over_directions_N_per_m": 0.8, "outer_atoms_move_out_from_slab_middle_A": {"O": 0.02}, "moment_within_spheres_of_topmost_atoms_μB": {"Cr": 2.33}, "their_moment_within_spheres_in_the_crystal_μB": {"Cr": 2.42}}, "structure": {"cell": {"a": 4.536, "c": 8.993}, "sites": [["Cr", "2a", 0, 0, 0], ["Ge", "2a", 0, 0, 0.3327], ["Sb", "2a", 0, 0, 0.6668], ["O", "4c", 0.19, 0.19, 0.1725], ["O", "4c", 0.1914, 0.1914, 0.494], ["O", "4c", 0.2018, 0.2018, 0.8328]], "relaxed_in": "r²SCAN+U (U = 1 eV on Cr)", "starting_structure": "a calculated one from the Materials Project", "slab": {"atoms": 216, "thickness_A": 19.2, "surface_cell": {"a": 8.99, "b": 12.83, "gamma": 90.0}}}, "ground_state": {"method": "r²SCAN+U", "program": "dft", "energy_above_hull_meV_per_atom": 0, "magnetic_order": "antiferromagnetic"}, "notes_on_the_results": {"notes": ["The face's states suggest that broken Ge–O bonds are left dangling, and a face that rebonds can have a far lower energy and other band edges.", "The surface stress isn't converged with thickness: a thinner slab gives 1.0 N/m."]}, "run_times": {"this_property": ["The learned potential PET-OMat, first guess at the structure, which DFT may not use (36 atoms): 10 s on 4 vCPUs (Intel Xeon).", "The learned potential PET-OMat, screening and relaxations of candidate slabs, 5 runs: from 11 s (at most 96 atoms) to 8.0 min (at most 200 atoms, 8 faces) on 16 vCPUs (AMD EPYC), summing to 15 min.", "r²SCAN+U relaxation in a fixed cell, 3 runs (spin-polarised, cell with vacuum): from 2.1 min (108 atoms, 8 k-points, 4 steps) to 14 min (216 atoms, 6 k-points, 6 steps) on 16 vCPUs (AMD EPYC), summing to 20 min.", "r²SCAN+U relaxation in a fixed cell (180 atoms, 16 k-points, spin-polarised, cell with vacuum, 4 steps): 5.9 min on 32 vCPUs (AMD EPYC).", "r²SCAN+U single point, 8 runs (spin-polarised): from 18 s (36 atoms, 36 k-points) to 13 min (216 atoms, 12 k-points, cell with vacuum) on 16 vCPUs (AMD EPYC), summing to 33 min.", "r²SCAN+U single point, 2 runs (180 atoms, 36 k-points, spin-polarised, cell with vacuum): 7.1 to 7.7 min each on 32 vCPUs (AMD EPYC).", "r²SCAN+U single point, 3 runs (spin-polarised): from 1.8 min (36 atoms, 45 k-points) to 5.2 min (36 atoms, 132 k-points) on 4 vCPUs, summing to 11 min.", "r²SCAN+U single point (36 atoms, 612 k-points, spin-polarised): 2.2 min on 16 vCPUs (AMD EPYC).", "r²SCAN+U single point (108 atoms, 36 k-points, spin-polarised, cell with vacuum): 15 s on one H100 GPU.", "r²SCAN+U single point with band energies, 3 runs (spin-polarised): from 18 s (36 atoms, 45 k-points, bands at 1 k-point) to 29 min (216 atoms, 12 k-points, bands at 17 k-points, cell with vacuum) on 16 vCPUs (AMD EPYC), summing to 36 min.", "HSE06 single point with band energies (36 atoms, 45 k-points, bands at 4 k-points, spin-polarised): 2.0 min on 32 vCPUs (AMD EPYC).", "HSE06 single point, 3 runs (spin-polarised, cell with vacuum): from 4.4 min (72 atoms, 6 k-points) to 21 min (108 atoms, 6 k-points) on 16 vCPUs (AMD EPYC), summing to 44 min.", "r²SCAN+U relaxation in a fixed cell, 2 runs (spin-polarised, cell with vacuum, 5 steps): 71 s (72 atoms, 8 k-points) and 99 s (108 atoms, 4 k-points) on 16 vCPUs.", "r²SCAN+U relaxation in a fixed cell (108 atoms, 16 k-points, spin-polarised, cell with vacuum, 5 steps): 14 s on one H100 GPU.", "Together these used 54 vCPU-hours and 29 s of an H100.", "These runs were for 3 cuts of its faces together."]}}